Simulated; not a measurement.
{"formula": "CsFeScF6", "space_group": "C2", "property": "magnetic ground state among collinear orders", "method": {"name": "r²SCAN+U (U = 2.5 eV on Fe)", "program": "dft", "known_error": "On oxides and halides with a U in our tests, it told rightly whether a magnet has a net moment or is an antiferromagnet in 158 of 184, missed measured ordered moments by 0.3 μB on average, and gave an order to 10 of 11 that really have none. Its competing phases and elements may have used any of our builds. Put on one zero, their energies agreed within 0.13 meV per atom in nine of ten, but about one magnetic run in fifty ended in another state."}, "notes": ["The moments are spins alone, and a site's is that within a sphere whose radius is about 0.4 of its atom's shortest bond.", "A label such as F1 counts that element's sites, in the structure's order.", "In our tests on five chlorides and bromides, the gap in r²SCAN with a U was up to 1.5 eV too narrow. We have tested no fluoride, whose gap may be several eV too narrow.", "With a U, an order of the d orbitals can distort a crystal far more than it really does."], "caution": "Some of these results are doubtful; see the notes after them.", "values": {"magnetic_order": "ferromagnetic", "kind_of_order_is_decided_in_this_method": false, "net_moment_μB_per_formula_unit": 4.0, "magnetisation_T": 0.27, "site_moments_μB": {"Fe": 3.49, "F1": 0.03}}, "structure": {"cell": {"a": 5.521, "b": 9.734, "c": 6.412, "beta": 90.16}, "sites": [["Cs", "2a", 0, 0, 0], ["Fe", "2b", 0, 0.3345, 0.5], ["Sc", "2b", 0, 0.6662, 0.5], ["F", "4c", 0.1056, 0.5024, 0.3252], ["F", "4c", 0.184, 0.7987, 0.3194], ["F", "4c", 0.1928, 0.19, 0.3298]], "relaxed_in": "r²SCAN+U (U = 2.5 eV on Fe)", "starting_structure": "a calculated one from the Alexandria database"}, "ground_state": {"method": "r²SCAN+U", "program": "dft", "energy_above_hull_meV_per_atom": 33}, "notes_on_the_results": {"notes": ["The lowest orders that were compared lie within 1 meV per magnetic atom of each other, so in this method the crystal would order only below about 10 K, if at all, unless other pairs of spins couple more strongly.", "The crystal's relaxation began in space group P312 with 9 atoms in the primitive cell, and didn't keep that symmetry.", "The magnetic order is undecided, since the lowest states are too close to rank with confidence. One of them has opposed spins and no net moment, and the values are for another.", "This is the lowest state found from seven collinear starts. With the full k-points, and relaxed only where that promised a gain, the best other state, in which the share of Fe–Fe pairs that are opposed is none at 5.52 Å, none at 5.60 Å and all at 6.41 Å, lies within 0.1 meV per Fe of it.", "The electrons with a U may settle in several states, and this is the lowest that a search found in this cell. The orbitals with a U have less symmetry than the starting structure, and the atoms were free to follow."]}}